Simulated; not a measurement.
{"conductor": "Mo (bcc)", "grain_boundary": "asymmetric 52.2° boundary (3 -4 0)/(2 -11 10) (Σ75)", "guest": "S", "series": ["One S atom in each repeat of the asymmetric 52.2° boundary (3 -4 0)/(2 -11 10) (Σ75) of Mo (bcc)"], "method_of_the_energies": "Plane-wave PAW DFT in our DFT code, at 0 K, without vibrations or spin–orbit coupling. The periodic cell has 296 atoms, and two boundaries about 16 Å apart, which an inversion makes alike. r²SCAN relaxed its atoms (to 0.015 eV/Å, on a coarser mesh, and without the program's test for saddles) and its third vector. The energies are single points on a mesh of 14 k-points in the whole zone, in a single layer along the normal, with a Gaussian smearing of 0.15 eV extrapolated to none, and with the search for lower electronic states on. Those in PBEsol and RPBE are on r²SCAN's structures, scaled evenly to each method's own bulk volume. The plane waves fade out smoothly around 540 eV in r²SCAN, 510 eV in PBEsol and 510 eV in RPBE. The segregation energy is the cost of moving the guest to the boundary from the perfect crystal, so a negative one favours the boundary. In the perfect crystal the guest has the lowest of 3 forms that r²SCAN relaxed, in holes that a learned potential proposed or in an atom's place. That cell is fixed, and has 144 sites and 64 k-points. Any of the host's atoms that are gained or lost count at the bulk's energy. The clean boundary has the same cutoffs and k-points.", "method_of_the_resistance": "Landauer transmission at zero bias between two semi-infinite perfect crystals, from plane-wave PAW DFT in our DFT code, in r²SCAN, PBEsol and LAK (the meta-GGA of Lebeda, Aschebrock and Kümmel), all on one structure. The junction's potential comes from a slab of 437 atoms, with about 15 Å or more of each crystal, k-points that span 38 Å or more, a Gaussian smearing of 0.1 eV and no search for lower electronic states. Each crystal's potential comes from a bulk run of its own. The plane waves fade out smoothly around 540 eV in r²SCAN, 510 eV in PBEsol and 570 eV in LAK. The conductance per area, G, is averaged over the electrons' energies at 300 K, with the atoms at rest, and is summed over 32 inequivalent k-points in r²SCAN, on a fixed mesh of 10×6. With G₁ and G₂ the perfect crystals' ballistic conductances, the specific resistance is 1/G − (1/G₁ + 1/G₂)/2, a formula that takes the arriving electrons' directions to be randomised. 1 fΩ m² is 10⁻¹⁵ Ω m². The junction is one boundary of the periodic cell, cut midway to the next on each side, and not relaxed again. The program's second, refined self-consistent run was left out.", "structure_found_by": "The clean boundary is the lowest that r²SCAN relaxed after a search on learned potentials. The learned potential PET-MAD relaxed one S atom in each of 250 of the boundary's holes, which gave 93 unlike sites that lie within 4 Å of its plane and beside a disturbed atom. This series takes that potential's three lowest, and others spread evenly over its ranks. This one was number 3 from the lowest, and r²SCAN relaxed it, with no annealing. The guests repeat with the cell.", "tests": "For three lone O and C atoms at such boundaries in Ru and Cu, finer meshes at the boundary changed the segregation energy by at most 0.025 eV (2.5%). A finer sum over k-points, with 15 Å of each crystal in place of 11, changed the added resistance by at most 3% of itself. Thicker grains weren't tested with a guest. Without one, grains about 1.7 times as thick changed the resistance by 7% in MoSi2, by 4% in Cu and by under 2% in seven other conductors. On 15 ordered grain boundaries in 11 conductors, 25 Å of each crystal in the slab changed the resistance by at most 0.5%. As a second code, SIESTA with TBtrans repeated 21 of our smaller general boundaries and faults in PBEsol, on the same structures and by the same formula. Of those, 9 had guests, and all were drawn at random. Our DFT code's whole resistance differed from SIESTA's by a median 0.9%, and by at most 19%.", "lab_check": "We found no usable measurement of what a known amount of an impurity adds to a boundary's resistance. On elemental metals' clean boundaries this method missed its lab check, as in earlier studies, since real polycrystals resisted up to several times as much. These energies haven't been compared with measurements.", "geometry": {"chosen": "At random, from the boundaries with unlike planes on the two sides that fit a small periodic cell, are turned by over 15° and lie over 10° from a symmetric one, leaving out those near Σ3 to Σ11. It stands for a general boundary, but isn't a draw from a real film's.", "lower grain": {"plane": "(3 -4 0)", "along_x": "[0 0 -1]"}, "upper grain": {"plane": "(2 -11 10)", "along_x": "[-1 -2 -2]"}, "disorientation_deg": 52.2, "that_smallest_equivalent_rotation's_axis_from_the_boundary's_normal_deg": 90, "sigma": 75, "largest_strain_of_either_grain_in_the_plane_percent": 0.0, "r²SCAN_lattice_constants_A": [3.151, 3.151, 3.151]}, "guests_per_nm2": 0.67, "segregation_energy_eV": {"r²SCAN": -2.93, "PBEsol": -2.65, "RPBE": -2.58}, "resistance": {"r²SCAN": {"specific_resistance_fOhm_m2": 0.985, "conductance_per_fOhm_m2": 0.5452, "perfect_crystal's_ballistic_conductance_per_fOhm_m2": {"lower grain": 1.19, "upper grain": 1.17}, "percent_of_channels_reflected": {"lower grain": 54.1, "upper grain": 53.4}, "percent_that_must_reflect_for_want_of_a_channel_at_the_same_wavevector_of_this_cell": {"lower grain": 6.0, "upper grain": 4.0}, "change_in_the_resistance_on_every_other_k_point_percent": -0.2}, "PBEsol": {"specific_resistance_fOhm_m2": 0.944, "conductance_per_fOhm_m2": 0.5662, "perfect_crystal's_ballistic_conductance_per_fOhm_m2": {"lower grain": 1.22, "upper grain": 1.21}, "percent_of_channels_reflected": {"lower grain": 53.8, "upper grain": 53.1}, "percent_that_must_reflect_for_want_of_a_channel_at_the_same_wavevector_of_this_cell": {"lower grain": 5.0, "upper grain": 4.0}, "change_in_the_resistance_on_every_other_k_point_percent": 0.1}, "LAK": {"specific_resistance_fOhm_m2": 1.04, "conductance_per_fOhm_m2": 0.5208, "perfect_crystal's_ballistic_conductance_per_fOhm_m2": {"lower grain": 1.15, "upper grain": 1.13}, "percent_of_channels_reflected": {"lower grain": 54.5, "upper grain": 53.8}, "percent_that_must_reflect_for_want_of_a_channel_at_the_same_wavevector_of_this_cell": {"lower grain": 6.0, "upper grain": 4.0}, "change_in_the_resistance_on_every_other_k_point_percent": -0.1}}, "its_range_across_methods_as_percent_of_their_mean": 9.8, "resistivity_that_one_such_boundary_across_a_line_every_10_nm_would_add_uOhm_cm": {"r²SCAN": 9.85, "PBEsol": 9.44, "LAK": 10.4}, "the_clean_boundary": {"r²SCAN_energy_J_m2": 2.03, "specific_resistance_fOhm_m2": {"r²SCAN": 0.945, "PBEsol": 0.906, "LAK": 0.999}}, "added_resistance": {"fOhm_m2": {"r²SCAN": 0.041, "PBEsol": 0.037, "LAK": 0.041}, "as_percent_of_the_clean": {"r²SCAN": 4.3, "PBEsol": 4.1, "LAK": 4.2}, "agreement": "Every method has the resistance rise.", "fOhm_m2_on_every_other_k_point": {"r²SCAN": 0.042, "PBEsol": 0.039, "LAK": 0.043}}, "the_boundary": {"about": "In r²SCAN, against the perfect crystal with as many atoms. An atom is disturbed if its dozen or so nearest neighbours lie, as a root mean square, over 0.27 Å from their places on either side. Those counts, the distances and the holes are of the host's atoms alone. A guest's neighbours reach to 1.25 times its shortest bond to another element, allowing for the atoms' sizes.", "guests": [{"height_over_the_boundary's_plane_A": -0.5, "neighbours_A": [["Mo", 2.29], ["Mo", 2.39], ["Mo", 2.41], ["Mo", 2.46], ["Mo", 2.47], ["Mo", 2.62], ["Mo", 2.67], ["Mo", 2.81]], "Voronoi_volume_A3": 12.9, "Bader_charge_e": -1.3}], "the_guest_in_the_bulk": {"sort": "in an atom's place", "neighbours_A": [["Mo", 2.56], ["Mo", 2.56], ["Mo", 2.58], ["Mo", 2.59], ["Mo", 2.86], ["Mo", 2.86], ["Mo", 2.89], ["Mo", 2.89], ["Mo", 2.95], ["Mo", 3.17], ["Mo", 3.19], ["Mo", 3.19]], "Voronoi_volume_A3": 15.5, "Bader_charge_e": -1.05}, "farthest_that_a_host_atom_moved_A": 0.52, "with_the_guests": {"repeat's_area_A2": 148.9, "excess_volume_A3_per_A2": 0.3, "disturbed_atoms_per_nm2": 31.6, "thickness_of_their_layer_A": 5.3, "change_in_pairs_within_3.8_A_per_nm2": {"Mo–Mo": -12.8}, "shortest_distances_A": {"Mo–Mo": {"here": 2.39, "in_the_bulk": 2.73}}, "roomiest_hole's_distance_to_its_atoms_A": {"here": 2.37, "in_the_bulk": 1.76}}, "clean": {"repeat's_area_A2": 148.9, "excess_volume_A3_per_A2": 0.23, "disturbed_atoms_per_nm2": 31.6, "thickness_of_their_layer_A": 5.2, "change_in_pairs_within_3.8_A_per_nm2": {"Mo–Mo": -7.4}, "shortest_distances_A": {"Mo–Mo": {"here": 2.39, "in_the_bulk": 2.73}}, "roomiest_hole's_distance_to_its_atoms_A": {"here": 2.23, "in_the_bulk": 1.76}}}, "structure": {"repeat_in_the_plane_A": [[9.4523, 0.0, 0.0], [-3.1508, 15.7539, 0.0]], "lower_crystal": {"fills_the_heights_below_A": -0.158, "vectors_A": [[-3.1508, 0.0, 0.0], [0.0, -15.7539, 0.0], [1.5754, -2.2055, 0.3151]], "atoms_A": [["Mo", 4.726, 7.877, 0.0]]}, "atoms_between_A": [["Mo", 4.726, 7.879, 0.0], ["Mo", -1.575, 7.877, 0.0], ["Mo", 1.576, 7.875, 0.0], ["Mo", 6.32, 5.68, 0.309], ["Mo", 3.171, 5.686, 0.312], ["Mo", 0.022, 5.679, 0.314], ["Mo", 4.753, 3.482, 0.621], ["Mo", 1.604, 3.477, 0.622], ["Mo", 7.907, 3.475, 0.626], ["Mo", 0.013, 1.26, 0.932], ["Mo", 3.166, 1.257, 0.933], ["Mo", 6.316, 1.263, 0.933], ["Mo", -1.593, 14.806, 1.258], ["Mo", 1.564, 14.8, 1.26], ["Mo", 4.713, 14.801, 1.268], ["Mo", -0.033, 12.605, 1.578], ["Mo", 3.119, 12.594, 1.585], ["Mo", 6.27, 12.608, 1.587], ["Mo", -1.614, 10.396, 1.891], ["Mo", 1.544, 10.389, 1.905], ["Mo", 4.69, 10.402, 1.906], ["Mo", 6.281, 8.18, 2.213], ["Mo", -0.004, 8.178, 2.214], ["Mo", 3.145, 8.182, 2.228], ["Mo", 7.903, 5.991, 2.536], ["Mo", 1.6, 5.988, 2.538], ["Mo", 4.748, 5.997, 2.543], ["Mo", 3.196, 3.808, 2.819], ["Mo", 6.346, 3.809, 2.819], ["Mo", 0.042, 3.8, 2.826], ["Mo", 4.771, 1.576, 3.102], ["Mo", 1.612, 1.577, 3.105], ["Mo", 7.909, 1.566, 3.127], ["Mo", 3.157, 15.106, 3.45], ["Mo", -0.015, 15.101, 3.463], ["Mo", 6.28, 15.111, 3.482], ["Mo", -1.636, 12.934, 3.786], ["Mo", 1.516, 12.929, 3.791], ["Mo", 4.668, 12.95, 3.809], ["Mo", -0.076, 10.746, 4.061], ["Mo", 6.218, 10.742, 4.079], ["Mo", 3.077, 10.714, 4.098], ["Mo", -1.629, 8.484, 4.361], ["Mo", 1.589, 8.462, 4.421], ["Mo", 4.688, 8.497, 4.448], ["Mo", 6.358, 6.271, 4.791], ["Mo", 3.206, 6.291, 4.801], ["Mo", 0.052, 6.256, 4.816], ["Mo", 4.829, 4.134, 5.029], ["Mo", 1.666, 4.135, 5.04], ["Mo", 7.977, 4.12, 5.045], ["Mo", 3.252, 1.93, 5.188], ["Mo", 0.108, 1.876, 5.215], ["Mo", 6.393, 1.892, 5.224], ["Mo", 1.584, 15.392, 5.606], ["Mo", -1.616, 15.41, 5.67], ["Mo", 4.611, 15.394, 5.835], ["Mo", 2.955, 13.227, 6.071], ["Mo", 6.151, 13.348, 6.11], ["Mo", -0.183, 13.182, 6.133], ["Mo", 1.388, 11.012, 6.219], ["Mo", -1.782, 11.095, 6.231], ["Mo", 4.555, 11.119, 6.241], ["Mo", -0.132, 8.793, 6.35], ["Mo", 6.231, 8.769, 6.495], ["Mo", 3.149, 8.769, 6.68], ["Mo", 4.902, 6.58, 7.144], ["Mo", 8.058, 6.608, 7.202], ["Mo", 3.398, 4.342, 7.255], ["Mo", 1.757, 6.443, 7.257], ["Mo", 8.116, 1.95, 7.267], ["Mo", 0.212, 4.251, 7.281], ["Mo", 6.562, 4.407, 7.3], ["Mo", 1.828, 2.08, 7.305], ["S", 3.305, 0.112, 7.329], ["Mo", 5.004, 2.166, 7.363], ["Mo", 1.053, 8.869, 8.427], ["Mo", -1.642, 9.532, 8.457], ["Mo", 2.586, 11.128, 8.482], ["Mo", 5.157, 10.21, 8.498], ["Mo", 4.124, 13.309, 8.522], ["Mo", -0.093, 11.759, 8.546], ["Mo", 6.706, 12.438, 8.55], ["Mo", 1.446, 14.01, 8.653], ["Mo", -1.345, 14.692, 8.805], ["Mo", 5.574, 15.479, 8.81], ["Mo", 6.118, 0.419, 9.075], ["Mo", 3.36, 1.226, 9.444], ["Mo", 0.619, 2.023, 9.489], ["Mo", 7.486, 2.796, 9.509], ["Mo", 2.212, 4.185, 9.593], ["Mo", 4.86, 3.47, 9.605], ["Mo", -0.404, 4.993, 9.703], ["Mo", 3.855, 6.377, 9.733], ["Mo", 6.431, 5.691, 9.739], ["Mo", 1.305, 7.031, 10.149], ["Mo", -1.278, 7.791, 10.238], ["Mo", 5.553, 8.488, 10.277], ["Mo", 2.987, 9.292, 10.458], ["Mo", 0.364, 10.085, 10.625], ["Mo", 7.182, 10.783, 10.683], ["Mo", 4.563, 11.525, 10.725], ["Mo", 1.936, 12.303, 10.797], ["Mo", -0.723, 13.007, 10.866], ["Mo", 6.081, 13.727, 10.95], ["Mo", 3.473, 14.466, 11.047], ["Mo", 0.813, 15.173, 11.202], ["Mo", 1.291, 0.143, 11.319], ["Mo", 8.104, 0.882, 11.42], ["Mo", 5.49, 1.63, 11.548], ["Mo", 2.834, 2.385, 11.7], ["Mo", 0.198, 3.123, 11.783], ["Mo", 7.023, 3.858, 11.851], ["Mo", 4.403, 4.602, 11.926], ["Mo", 1.795, 5.317, 12.055], ["Mo", -0.835, 6.041, 12.179], ["Mo", 6.009, 6.772, 12.246], ["Mo", 3.416, 7.515, 12.374], ["Mo", 0.801, 8.256, 12.526], ["Mo", 7.631, 8.99, 12.618], ["Mo", 5.035, 9.727, 12.719], ["Mo", 2.435, 10.477, 12.826], ["Mo", -0.207, 11.223, 12.931], ["Mo", 6.614, 11.96, 13.013], ["Mo", 3.987, 12.685, 13.103], ["Mo", 1.355, 13.412, 13.21], ["Mo", -1.29, 14.151, 13.304], ["Mo", 5.523, 14.878, 13.41], ["Mo", 2.888, 15.607, 13.518], ["Mo", 3.405, 0.59, 13.641], ["Mo", 0.757, 1.319, 13.748], ["Mo", 7.578, 2.054, 13.849], ["Mo", 4.958, 2.796, 13.958], ["Mo", 2.331, 3.535, 14.064], ["Mo", -0.301, 4.266, 14.163], ["Mo", 6.527, 5.0, 14.265], ["Mo", 3.921, 5.74, 14.367], ["Mo", 1.305, 6.473, 14.486], ["Mo", -1.32, 7.206, 14.592], ["Mo", 5.52, 7.946, 14.698], ["Mo", 2.914, 8.687, 14.807], ["Mo", 0.293, 9.428, 14.915], ["Mo", 7.116, 10.163, 15.026], ["Mo", 4.5, 10.9, 15.123], ["Mo", 1.878, 11.638, 15.225], ["Mo", -0.752, 12.372, 15.329], ["Mo", 6.069, 13.104, 15.428], ["Mo", 3.439, 13.837, 15.531], ["Mo", 0.806, 14.569, 15.636], ["Mo", -1.834, 15.299, 15.744]], "upper_crystal": {"fills_the_heights_above_A": 15.796, "vectors_A": [[-9.4523, 0.0, 0.0], [3.1508, -15.7539, 0.0], [-2.6256, 0.7352, 0.105]], "atoms_A": [["Mo", 1.317, -0.455, 15.744]]}}, "run_times": ["relaxations of the guest in the boundary's holes, on the learned potential PET-MAD (296 atoms): 1,533 s on 32 vCPUs (AMD EPYC).", "r²SCAN relaxation of the boundary with its guest, in our DFT code (296 atoms): 491 s on 32 vCPUs (Intel Xeon).", "r²SCAN single points of the grains' perfect crystals, in our DFT code, 2 runs (1 atoms): 7 to 11 s each on one H200.", "r²SCAN relaxation of the clean boundary, in our DFT code (294 atoms): 13 s on one H200.", "relaxations of the guest in the perfect crystal's holes, on the learned potential PET-MAD (145 atoms): 104 s on 32 vCPUs (AMD EPYC).", "r²SCAN relaxation of the guest in the perfect crystal, in our DFT code, 3 runs (144 to 145 atoms): 14 to 29 s each on one H200.", "r²SCAN single point of the perfect supercell, in our DFT code, 2 runs (144 atoms): 8 to 79 s each on one H200.", "r²SCAN single point of the guest in the perfect crystal, in our DFT code (144 atoms): 94 s on one H200.", "PBEsol relaxation of the bulk, in our DFT code (1 atoms): 7 s on 16 vCPUs (AMD EPYC).", "PBEsol single point of the guest in the perfect crystal, in our DFT code (144 atoms): 56 s on one H200.", "PBEsol single point of the perfect supercell, in our DFT code (144 atoms): 38 s on one H200.", "RPBE relaxation of the bulk, in our DFT code (1 atoms): 9 s on 16 vCPUs (AMD EPYC).", "RPBE single point of the guest in the perfect crystal, in our DFT code (144 atoms): 61 s on one H200.", "RPBE single point of the perfect supercell, in our DFT code (144 atoms): 38 s on one H200.", "r²SCAN single point of the bicrystal with its guests, in our DFT code (296 atoms): 189 s on one H100.", "PBEsol single point of the bicrystal with its guests, in our DFT code (296 atoms): 108 s on one H100.", "PBEsol single points of the grains' perfect crystals, in our DFT code (1 atoms): 12 s on one H200.", "RPBE single point of the bicrystal with its guests, in our DFT code (296 atoms): 109 s on one H100.", "RPBE single points of the grains' perfect crystals, in our DFT code (1 atoms): 12 s on one H200.", "r²SCAN single point of the bicrystal, in our DFT code (294 atoms): 154 s on one H200.", "PBEsol single point of the bicrystal, in our DFT code (294 atoms): 83 s on one H200.", "RPBE single point of the bicrystal, in our DFT code (294 atoms): 97 s on one H100.", "r²SCAN transmission in our DFT code (437 atoms): 897 s on one H100.", "PBEsol transmission in our DFT code (437 atoms): 834 s on one H100.", "LAK transmission in our DFT code (437 atoms): 1,056 s on one H100.", "r²SCAN transmission in our DFT code (436 atoms): 521 s on one H200.", "PBEsol transmission in our DFT code (436 atoms): 451 s on one H200.", "LAK transmission in our DFT code (436 atoms): 591 s on one H200.", "r²SCAN relaxation of the boundary with its guests taken out again, in our DFT code (294 atoms): 636 s on 32 vCPUs (AMD EPYC)."]}